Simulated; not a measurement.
{"formula": "Ba2Cu2Al", "space_group": "Immm", "property": "plasma frequency and Fermi velocity", "method": {"name": "r²SCAN", "program": "The DFT code and BoltzTraP2 26.3.1", "known_error": "In our tests on 28 metals, its plasma frequencies missed the measured ones by 13% in the median and were mostly too high, most of all in the magnets Fe and FeSn, at 1.7 and 2.6 times the measured."}, "notes": ["BoltzTraP2 interpolated the bands from 249 irreducible k-points. The sums over the Fermi surface are at 300 K, without spin–orbit coupling. The plasma frequency is Drude's, unscreened. All electrons are taken to have one mean free path λ, which isn't calculated. Correlations that make electrons heavier are left out."], "caution": "The crystal's structure or ground state is in some doubt; see the notes after the results.", "structure": {"cell": {"a": 4.402, "b": 6.38, "c": 10.075}, "sites": [["Ba", "4i", 0, 0, 0.3192], ["Cu", "4g", 0, 0.1901, 0], ["Al", "2b", 0, 0.5, 0.5]], "relaxed_in": "r²SCAN", "starting_structure": "a calculated one from the Alexandria database"}, "values": {"plasma_frequency_eV": 3.31, "rms_fermi_velocity_1e5_m_per_s": 3.86, "resistivity_times_mean_free_path_1e-16_ohm_m2": 18.6, "lowest_plasma_frequency_eV": 2.54, "highest_plasma_frequency_eV": 4.16, "resistivity_times_mean_free_path_along_best_axis_1e-16_ohm_m2": 13.3, "resistivity_times_mean_free_path_along_worst_axis_1e-16_ohm_m2": 25.5}, "ground_state": {"method": "r²SCAN", "program": "dft", "energy_above_hull_meV_per_atom": 66, "magnetic_order": "none"}, "notes_on_the_results": {"notes": ["The plasma frequency is 4.16 eV along a, 3.04 along b and 2.54 along c, with a root mean square of 3.31. On their own k-mesh, these sums have 0.80 states per eV and atom at the Fermi level.", "The resistivity times λ is 13.3 × 10⁻¹⁶ Ω m² along a, 21.3 along b and 25.5 along c, with a harmonic mean of 18.6.", "The remaining notes are on the crystal's structure and ground state.", "Another structure of this formula, one from Alexandria in space group R-3m, lies 61 meV per atom below the crystal."]}, "run_times": {"this_property": ["r²SCAN single point with band energies, 2 runs (5 atoms, 288 k-points): 23 s (bands at 102 k-points) and 27 s (bands at 249 k-points) on 4 vCPUs (Intel Xeon).", "r²SCAN single point with band energies (5 atoms, 288 k-points, bands at 320 k-points): 8 s on 16 vCPUs (Intel Xeon).", "BoltzTraP2, band interpolation and Boltzmann transport, 2 runs (5 atoms, 4 bands): 3 s (102 irreducible k-points) and 4 s (249 irreducible k-points) on 4 vCPUs (Intel Xeon).", "Together these used 5.9 vCPU-minutes."]}}